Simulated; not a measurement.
{"property": "adsorption energy", "adsorbate": "MeOH", "adsorbate_name": "methanol", "adsorbate_formula": "CH4O", "surface": "bare tetragonal SrTiO₃(001), TiO₂-ended", "series": ["Adsorption of water and the alcohols, ROH, on bare tetragonal SrTiO₃(001), TiO₂-ended, changing the group R", "Adsorption of MeOH on bare TiO₂ and SrTiO₃, changing the form and face"], "definition": "The energy of the slab with one adsorbate, less those of the relaxed clean slab and the free adsorbate, so that a negative one means binding. It has no zero-point, thermal or spin–orbit term.", "method": "Plane-wave PAW DFT, with a dipole correction and Gaussian smearing of 0.01 eV, extrapolated to none. r²SCAN+rVV10 relaxed the slabs at a cutoff of 570 eV with a shifted 2×2 mesh. rev-vdW-DF2, RPBE-D3, HSE06-D3 and ωB97M-V are self-consistent single points on those structures, at 510 eV (570 for ωB97M-V). D3 is the dftd3 library's, with zero damping for RPBE and Becke–Johnson damping for HSE06. The free adsorbate is in a box, at Γ. The DFT code's cutoffs are the middle of a smooth edge, and its single points have its search for lower electronic states. The slab's runs have no spin, and that with the adsorbate was tested for a magnetic state.", "slab": "The slab was cut from the bulk crystal, with 5 planes, of which the lowest 2 are held. Its back is bare and relaxed. Its cell has 24 Ti, 64 O and 16 Sr, and one adsorbate on one side, which is 0.83 per nm².", "search": "The learned potential PET-MAD with D3 proposed poses from 80 starts and 48 further moves. DFT took a few steps in 8 trials, and went on to relax 4. The search was for the whole molecule, and didn't look for its reactions, whose products may lie much lower. Starts were put in contact, so a barrier may lie between the gas and a structure here.", "known_errors": "Against 25 measured energies of small molecules on bare MgO, TiO₂ and ZnO, r²SCAN+rVV10 passed our check. It missed them by 0.12 eV on average (20% of their mean), always binding too strongly, and changes between like cases by 0.08 eV (23%). The other methods' errors in the energies were 9% in rev-vdW-DF2, 17% in RPBE-D3, 24% in HSE06-D3 and 19% in ωB97M-V. In 76 adsorptions of molecules on silicon and, less often, its oxide and nitride, mostly weak ones, the mean differences from our values corrected to CCSD(T) were 8% (0.05 eV) for r²SCAN+rVV10, 10% for rev-vdW-DF2, 12% for ωB97M-V, 15% for RPBE-D3 and 17% for HSE06-D3. In 70 random cases, two searches that were at least as thorough as this one differed by over 0.05 eV in five (by up to 1.2 eV, or about 50%), and in a sixth only one of them found a minimum with the molecule whole. So a lower structure is missed in a few per cent or more. In 25 cases, 1.3 to 2 times the area moved the energy by 0.02 eV on average (1%), and 0.19 at most. In 27 cases on nine crystalline faces, a slab half as thick again moved it by 0.01 eV on average (1%) and 0.08 at most, but on rutile TiO₂(110) the thickness moved it by up to 0.3 eV (12%).", "notes": ["This slab is the plain cut of the crystal's low-temperature form, and leaves out any reconstruction of the real face."], "adsorption_energy_eV": {"r²SCAN+rVV10": -1.13, "rev-vdW-DF2": -0.98, "RPBE-D3": -0.9, "HSE06-D3": -1.12, "ωB97M-V": -1.17}, "agreement": "The 5 functionals agree on the sign. They span 0.27 eV, or 24% of r²SCAN+rVV10's value.", "log10_of_the_desorption_rate_per_s": {"about": "Only an estimate, which takes the binding energy for the barrier. Its prefactor of 1e15 per second is assumed, and could be off by two or three powers of ten. Each 0.1 eV of error in the energy is about another, and r²SCAN+rVV10 mostly binds too strongly, so the true rate is probably higher, and may lie outside the range. A reaction may come first.", "150 °C": {"r²SCAN+rVV10": 2, "range_over_the_functionals": [1, 4]}, "300 °C": {"r²SCAN+rVV10": 5, "range_over_the_functionals": [5, 7]}}, "in_r²SCAN+rVV10": {"geometry": {"about": "A bond here is a distance within 0.4 Å of the sum of two covalent radii, or 0.3 Å with H.", "binding": "Its O is bonded to 1 Ti of the surface.", "bonds_to_the_surface": {"adsorbate O (which had bonds to 1 C and 1 H) to surface Ti (which had bonds to 5 O)": {"ang": [2.16], "bond_index_ICOBI": [0.3]}}, "height_of_its_lowest_O_over_the_outermost_O_and_Ti_ang": 2.13, "its_most_changed_bonds_free_and_adsorbed_ang": {"C–O": [[1.42, 1.442]], "O–H": [[0.96, 0.969]], "C–H": [[1.095, 1.09], [1.095, 1.092], [1.088, 1.086]]}, "angles_free_and_adsorbed_deg": {"at its bonded O": [[108.1], [109.6]]}, "largest_move_in_the_slab_but_for_H_ang": {"Ti": 0.1}, "shortest_distance_to_its_periodic_images_ang": 8.83}, "parts_of_the_energy_eV": {"straining_the_slab": 0.12, "straining_the_adsorbate": 0.02, "joining_the_two_in_those_shapes": -1.27}, "rVV10's_term_within_the_whole_eV": -0.18, "bader_charges_e": {"net_on_the_adsorbate's_atoms": 0.05, "at_its_closest_bonds_before_and_after": {"adsorbate O (which had bonds to 1 C and 1 H)": [-1.11, -1.15], "surface Ti (which had bonds to 5 O)": [2.29, 2.31]}}, "dipole_of_the_free_adsorbate_debye": 1.6, "shift_of_the_vacuum_level_on_adsorption_eV": -0.49, "vibrations": {"about": "Harmonic and unscaled. The slab is fixed but for atoms bonded to the adsorbate (unless 6.5 or more times as heavy as their partner), so some modes are partly the slab's. The zero-point change is with all of it fixed. The adsorbed list has only modes with over 12% of their kinetic energy on the adsorbate. Modes against the surface are rough, and those under 100 cm⁻¹ aren't listed.", "free_per_cm": [3829, 3113, 3035, 2982, 1507, 1494, 1472, 1373, 1172, 1082, 1041, 301], "adsorbed_per_cm": [3707, 3148, 3107, 3024, 1500, 1481, 1460, 1344, 1177, 1081, 1007, 615, 394, 273, 189, 176, 130], "change_of_zero_point_energy_on_adsorption_eV": 0.07}, "other_relaxed_structures": [{"binding": "Its O is bonded to 1 Ti of the surface. It donates 1 hydrogen bond.", "closest_bonds": ["adsorbate O (which had bonds to 1 C and 1 H) to surface Ti (which had bonds to 5 O), 2.15 Å"], "energy_from_the_same_zero_eV": -1.11}], "structure": {"about": "In Å, from the slab's nearest atom, with z along the outward normal.", "cell_ang": [[11.005, 0.0, 0.0], [0.0, 11.005, 0.0], [0.0, 0.0, 25.0]], "adsorbate": ["C 0.24 1.38 2.78", "O 0.48 0.13 2.10", "H 0.78 1.39 3.73", "H 0.54 2.22 2.15", "H -0.83 1.42 2.96", "H 1.44 0.00 1.99"], "nearest_atoms_of_the_slab": ["Ti 0.00 0.00 0.00", "O 1.56 -1.36 0.03", "O 1.59 1.43 -0.07", "O -1.20 1.40 0.01", "O 1.55 4.16 0.02", "O -1.22 -1.35 -0.02", "Ti 2.81 2.79 -0.11", "O -1.20 4.16 0.03", "Ti 2.80 -2.73 -0.09", "O 4.30 -1.33 0.02", "O 4.31 1.42 0.01", "Ti -2.71 2.79 -0.09"]}}, "orbital_levels_from_the_vacuum_eV": {"about": "A thin slab's edges differ from a thick crystal's, and may be those of either face. An empty level within 1.2 eV of the vacuum is left out.", "r²SCAN+rVV10": {"clean_slab_over_the_whole_zone": {"highest_filled": -5.5, "lowest_empty": -3.78}, "free_adsorbate": {"highest_filled": -6.6}, "clean_slab_on_the_mesh": {"highest_filled": -5.65, "lowest_empty": -3.76}, "with_the_adsorbate_on_the_mesh": {"highest_filled": -5.17, "lowest_empty": -3.28, "shares_of_those_on_the_adsorbate": [0.0, 0.0]}}, "HSE06": {"clean_slab_over_the_whole_zone": {"highest_filled": -6.16, "lowest_empty": -3.3}, "free_adsorbate": {"highest_filled": -7.58}, "clean_slab_on_the_mesh": {"highest_filled": -6.31, "lowest_empty": -3.28}, "with_the_adsorbate_on_the_mesh": {"highest_filled": -5.84, "lowest_empty": -2.79, "shares_of_those_on_the_adsorbate": [0.0, 0.0]}}}, "runs_below": "They are those on the slab with its adsorbate, and any that ran out of memory. The references' had like inputs, and are left out with their warnings. The first steps were stopped after six on purpose, which the DFT code can call a failure.", "run_times": ["search for poses with the learned potential PET-MAD-S 1.6.0 and D3 (110 atoms): 1,984 s on 16 vCPUs (AMD EPYC).", "r²SCAN+rVV10 first steps from several poses in the DFT code, 2 runs (110 atoms): 697 to 943 s each on 8 vCPUs (AMD EPYC, Intel Xeon).", "r²SCAN+rVV10 relaxation, 4 runs (110 atoms): 386 to 669 s each on 8 vCPUs (AMD EPYC, Intel Xeon).", "r²SCAN+rVV10 forces at displaced structures, for vibrations, in the DFT code (110 atoms): 2,218 s on 8 vCPUs (AMD EPYC).", "r²SCAN+rVV10 single point, 2 runs (110 atoms): 355 to 430 s each on 16 vCPUs (AMD EPYC, Intel Xeon).", "rev-vdW-DF2 and RPBE single points (110 atoms): 131 s on 8 vCPUs (Intel Xeon).", "run in the DFT code that needed more memory, 4 runs: 724 to 1,088 s each on 8 vCPUs (AMD EPYC, Intel Xeon).", "HSE06 single point (110 atoms): 678 s on 16 vCPUs (AMD EPYC).", "ωB97M-V single point (110 atoms): 4,261 s on 16 vCPUs (Intel Xeon)."]}